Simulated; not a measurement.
{"formula": "TaVO5", "space_group": "Pnma", "property": "surface energy and band edges", "of": {"face": "(1 0 1)", "termination": "half a plane of O, with Ta at 0.59 Å beneath it as cut"}, "method": {"name": "r²SCAN on a slab, with HSE06 for the band edges that are marked so", "program": "dft", "known_error": "In our tests on ten faces, ionisation energies were on average 0.4 eV off in HSE06 and 0.8 in r²SCAN, and up to 1.1 and 1.7 too low (MgO), and seven faces' affinities 0.3 and 0.4 eV off on average, and up to 0.9 and 1.2; the surface energy is untested."}, "notes": ["The band edges are the crystal's own, and leave out the face's states in the gap.", "The cut leaves half of one plane on each side, and a face that ends in a whole plane can have very different values.", "The cut breaks 7.8 Ta–O (1.90 to 1.96 Å) bonds per nm², for the two new faces together.", "The slab is bare and stoichiometric. A learned potential (PET-OMat) chose its cut and starting positions, from which r²SCAN relaxed it, with its middle held. A reconstruction may have been missed.", "The values leave out spin–orbit coupling.", "The remaining notes are on the crystal's structure and ground state.", "In our tests on thirteen oxides of pentavalent V, the gap in r²SCAN was from 13% narrower than the measured one to 30% wider, and more often wider."], "caution": "Some of these results are doubtful; see the notes after them.", "structure": {"cell": {"a": 11.896, "b": 5.549, "c": 6.975}, "sites": [["Ta", "4c", 0.0586, 0.25, 0.1573], ["V", "4c", 0.3456, 0.25, 0.9701], ["O", "4a", 0, 0, 0], ["O", "4c", 0.2046, 0.25, 0.0276], ["O", "4c", 0.4233, 0.25, 0.1767], ["O", "8d", 0.1238, -0.0006, 0.3417]], "relaxed_in": "r²SCAN", "starting_structure": "a measured one from the Crystallography Open Database", "slab": {"atoms": 84, "thickness_A": 18.1, "surface_cell": {"a": 5.55, "b": 13.79, "gamma": 90.0}}}, "values": {"surface_energy_J_per_m2": 1.03, "ionisation_energy_eV": 9.16, "electron_affinity_eV": 6.6, "ionisation_energy_hse06_eV": 9.98, "electron_affinity_hse06_eV": 6.42, "gap_at_face_eV": 2.04, "filled_surface_states_above_valence_top_eV": 0.52, "tensile_surface_stress_averaged_over_directions_N_per_m": -0.6, "outer_atoms_move_out_from_slab_middle_A": {"O": {"least": 0.06, "greatest": 0.45}}}, "ground_state": {"method": "r²SCAN", "program": "dft", "energy_above_hull_meV_per_atom": 0, "magnetic_order": "none"}, "notes_on_the_results": {"notes": ["Relaxing moves O atoms by up to 1.5 Å, so the values are of a face that has rearranged, and may no longer end as it was cut.", "The gap at the face isn't converged with thickness: a thinner slab's is at most 1.61 eV.", "The surface stress isn't converged with thickness: a thinner slab gives -1.1 N/m.", "Another cut of this face gives 0.99 J/m²."]}, "run_times": {"this_property": ["The learned potential PET-OMat, first guess at the structure, which DFT may not use (28 atoms): 8 s on 4 vCPUs (AMD EPYC).", "The learned potential PET-OMat, screening and relaxations of candidate slabs, 3 runs (at most 128 atoms): from 3.9 min (1 face) to 18 min (13 faces) on 16 vCPUs, summing to 29 min.", "r²SCAN relaxation in a fixed cell, 8 runs (cell with vacuum): from 2.4 min (28 atoms, 9 k-points, 6 steps) to 33 min (140 atoms, 4 k-points, 10 steps) on 16 vCPUs (AMD EPYC), summing to 92 min.", "r²SCAN single point, 6 runs: from 21 s (28 atoms, 36 k-points) to 3.4 min (56 atoms, 3 k-points, cell with vacuum) on 4 vCPUs, summing to 6.4 min.", "r²SCAN single point, 10 runs: from 9 s (28 atoms, 108 k-points) to 5.0 min (140 atoms, 6 k-points, cell with vacuum) on 16 vCPUs (AMD EPYC), summing to 15 min.", "r²SCAN single point with band energies, 4 runs (cell with vacuum): from 2.1 min (56 atoms, 12 k-points, bands at 22 k-points) to 18 min (140 atoms, 6 k-points, bands at 14 k-points) on 16 vCPUs (AMD EPYC), summing to 30 min.", "r²SCAN single point with band energies, 2 runs (28 atoms, bands at 1 k-point): 31 s (18 k-points) and 35 s (24 k-points) on 4 vCPUs (Intel Xeon).", "HSE06 single point with band energies (28 atoms, 24 k-points, bands at 1 k-point): 83 s on 16 vCPUs (AMD EPYC).", "HSE06 single point, 3 runs (cell with vacuum): from 3.1 min (28 atoms, 6 k-points) to 88 min (56 atoms, 6 k-points) on 16 vCPUs (AMD EPYC), summing to 1.8 h.", "HSE06 single point (84 atoms, 4 k-points, cell with vacuum): 2.3 h on 32 vCPUs (AMD EPYC).", "Together these used 147 vCPU-hours.", "These runs were for 4 cuts of its faces together."]}}